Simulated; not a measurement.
{"formula": "Y3Cu3Sb4", "space_group": "I-43d", "property": "point defect", "of": {"defect": "Te on Sb's site"}, "method": {"name": "HSE06 supercell at one k-point, with the atoms held where r²SCAN left them after a search in PBEsol, and corrected for its size", "program": "VASP 6.6.1, with our DFT code for the band gap and the permittivities, and pydefect 0.10.1 for the correction"}, "notes": ["Only the nearest neighbours are listed, so longer bonds may be left out.", "A shallow level's depth isn't the hybrid's own, since the model takes its mass and permittivity from the study in r²SCAN."], "caution": "Some of these results are doubtful; see the notes after them.", "structure": {"cell": {"a": 9.569}, "sites": [["Y", "12a", 0.375, 0, 0.25], ["Cu", "12b", 0.875, 0, 0.25], ["Sb", "16c", 0.0782, 0.0782, 0.0782]], "relaxed_in": "r²SCAN", "starting_structure": "a calculated one from the Materials Project"}, "values": {"host_band_gap_eV": 0.63, "stable_charges": [1, 0], "transition_levels": [{"charges": "+1/0", "above_valence_band_eV": 0.63, "below_conduction_band_eV": 0.0, "kind": "shallow donor"}]}, "ground_state": {"method": "r²SCAN", "program": "our DFT code", "energy_above_hull_meV_per_atom": 8, "magnetic_order": "none"}, "notes_on_the_results": {"notes": ["Charges from +1 to −1 were calculated, in a supercell of 60 atoms whose images lie 9.6 Å apart. There, at one mean-value k-point, away from Γ, VASP relaxed ten defect structures with PBEsol, and then, with r²SCAN, the best at each charge that the defect held. A relaxation stops, often at its first step in the second functional, once it is predicted to gain under 4 meV more in the first or 8 meV in the second, and that gain is counted. One that runs out of steps may have up to 50 meV left. The size correction (after Kumagai and Oba) uses a static permittivity of 28, from our DFT code's perturbation theory with r²SCAN. That functional gives this crystal a direct gap of only 0.48 eV, so the permittivity is a rough one, from a coarse k-mesh that avoids the points of high symmetry.", "VASP then ran HSE06 on two of the defect's structures and on the perfect cell, with the atoms held. Those are the states that were stable in r²SCAN or might become so, and the hybrid hasn't tested any other charge. The valence-band top is the perfect cell's highest level, moved by r²SCAN's step from its k-point to the true top, and the gap of 0.6 eV is HSE06's by our DFT code. These values leave out spin–orbit coupling, which narrows the ground state's gap by 0.09 eV.", "As the Fermi level rises through the gap, the defect's charge goes from +1 to 0. (+1/0) is shallow: no deeper state of its electron was found, and a hydrogen-like model with a calculated band mass of 0.29 free-electron masses binds it by under 0.01 eV. No negative state was found to be stable in the gap.", "Counting from the valence-band top, the study from r²SCAN's energies, in the same gap, has (+1/0) shallow, under 0.01 eV from the conduction-band bottom by a hydrogen-like model.", "At a charge of +1, it has 3 Cu at 2.68 Å and 6 Y at 3.28 to 3.45 Å, where Sb had 3 Cu at 2.65 Å and 6 Y at 3.26 to 3.37 Å.", "In HSE06 some of the charge is in a band at a charge of 0, so that state is left out.", "At a charge of −1 the extra electrons spread widely from each of the search's usual starting structures that settled in PBEsol, whose conduction band lies too low. So four distorted starting structures were relaxed again at a k-point where that band lies 0.39 eV higher. None gave a settled structure with those electrons localised in the gap. A DX centre isn't ruled out.", "These further numbers aren't settled. A state at a charge of 0 isn't counted, since some of the charge is in a band. If it is counted, then by HSE06's own states, at +1 and 0, (+1/0) lies 0.40 eV inside the conduction band. The energy of so spread an electron depends on the cell. At its one k-point, the perfect crystal's lowest empty level lies 0.59 eV above the conduction-band bottom, and the electron gains up to 0.10 eV by exchange with itself.", "The remaining notes are on the crystal's structure and ground state.", "In r²SCAN, a gap as narrow as this crystal's is often half the real one, or less."], "on_the_method": {"known_error": "Twenty donors' levels were 0.13 eV from measured ones on average, but the eight deeper than 0.1 eV were 0.3 off and the worst 1.2."}}, "run_times": {"this_property": ["Our DFT code, r²SCAN single point (20 atoms, 3×3×3 k-mesh): 8 s on 4 vCPUs (Intel Xeon 6975P-C).", "Our DFT code, HSE06 single point with band energies (20 atoms, 32 k-points, bands at 1 k-point): 2.5 min on 16 vCPUs (AMD EPYC).", "Our DFT code, r²SCAN single point with band energies (20 atoms, 4×4×4 k-mesh, bands at 4 k-points): 22 s on 4 vCPUs (AMD EPYC).", "Our DFT code, r²SCAN DFPT permittivity and Born charges with their ground state (20 atoms, 3×3×3 k-mesh): 4.9 min on 16 vCPUs (AMD EPYC).", "Our DFT code, r²SCAN DFPT Γ-point phonons with their ground state (20 atoms, 3×3×3 k-mesh): 21 min on 16 vCPUs (AMD EPYC).", "pydefect, finite-size charge corrections, 10 runs: 2 to 4 s each on 4 vCPUs, summing to 22 s.", "Its runs, timed or not, include those on the perfect crystal, and the semilocal search for the defect's structures."]}}